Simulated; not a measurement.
{"material": "amorphous Bi₆₅Ta₂₁Zr₁₄ oxide", "family": "optical oxide films and glasses", "design": {"base": "Bi", "second": "Ta", "second_percent": 21, "third": "Zr", "third_percent": 14, "fourth": null, "fourth_percent": 0}, "nominal_atomic_percent": {"Bi": 23.38, "O": 64.03, "Ta": 7.55, "Zr": 5.04}, "method": "The learned potential PET-MAD-S 1.6 cooled 6 melts of about 101 atoms (starting temperature 3500 to 4000 K) at 77 to 230 K/ps, with its pressure corrected to DFT's, to 45% of their starting temperature, and then to 300 K in a few ps. r²SCAN+rVV10 then relaxed each glass's atoms and volume at 0 K. Springs kept the hot anions from pairing. So fast a quench leaves more disorder than a real glass has, and the composition may really crystallise or unmix. VASP then calculated the cells in r²SCAN+rVV10 at one k-point, without spin. A cell counts as relaxed if no force is over 0.15 eV/Å. A learned potential proposes how the ions follow a strain or a field, and directions in which it slides are pinned. That can leave one cell's modulus a fifth too high. The moduli are Voigt's averages, an upper bound. Neighbours are counted within 1.32 times the cation's usual distance to its three nearest anions, and their means are over the cations. The mean bond length averages each kind of bond's median. The formation energy is from the elements' crystals and molecules, whose runs had their own cutoff and k-meshes, with no correction. The electrons' responses are plain r²SCAN's. The spectrum is of independent electrons on a finer mesh, with the empty bands raised by HSE06's shift. Tauc's line is fitted where α is 30,000 to 200,000 per cm, and no gap is given where it ends well below the cells' lowest transitions. The index is at 633 nm, from ε∞ in a finite field, with that spectrum's dispersion.", "check_against_measurements": {"summary": "Against measurements on dense films and bulk glasses of oxides and oxynitrides, this method's mean error, and its root-mean-square error in a change, were: density 1% low and 5% (45 cases); Young's modulus 18% low and 21% (29 cases); index 1% high and 3% (34 cases); dielectric constant κ 3% low and 37% (76 cases); Tauc gap 13% low and 23% (31 cases, and 1 with no value). Over amorphous materials of all sorts, they were 1% high and 2% for 50 bond lengths, and 1% high and 13% for 53 coordination numbers. No formation energy or thermal conductivity was compared.", "properties": {"density": {"bar": "met", "least_change_taken_as_resolved": "12%"}, "Young's modulus": {"bar": "missed, with an error in a change of 21% (23% among films), against a bar of 11% and 64% for predicting no change", "least_change_taken_as_resolved": "26%"}, "refractive index": {"bar": "missed, with an error in a change of 4.1% among films, against a bar of 3.5% and 19% for predicting no change", "least_change_taken_as_resolved": "7%"}, "dielectric constant κ": {"bar": "missed, with an error in a change of 37% (45% among films), against a bar of 15% and 90% for predicting no change", "least_change_taken_as_resolved": "57%"}, "Tauc gap": {"bar": "missed, with an error in a change of 23%, against a bar of 9% and 39% for predicting no change", "least_change_taken_as_resolved": "26%"}, "mean bond length": {"bar": "missed, with an error in a change of 2.7% among films, against a bar of 2% and 22% for predicting no change", "least_change_taken_as_resolved": "4%"}, "mean coordination number": {"bar": "missed, with an error in a change of 13% (15% among films), against a bar of 10% and 69% for predicting no change", "least_change_taken_as_resolved": "17%"}}}, "density_g_per_cm3": {"mean": 8.148, "standard_error": 0.169, "cells": 6}, "youngs_modulus_gpa": {"mean": 63.246, "standard_error": 3.078, "cells": 6}, "mean_coordination": {"mean": 5.693, "standard_error": 0.086, "cells": 6}, "mean_bond_length_angstrom": {"mean": 2.211, "standard_error": 0.005, "cells": 6}, "formation_energy_ev_per_atom": {"mean": -2.133, "standard_error": 0.007, "cells": 6}, "reuss_lower_bound_on_youngs_modulus_gpa": 50.919, "neighbours": {"Bi": {"O": {"number": 5.556, "median_distance_angstrom": 2.31}}, "O": {"Bi": {"number": 2.034, "median_distance_angstrom": 2.31}, "Ta": {"number": 0.678, "median_distance_angstrom": 1.972}, "Zr": {"number": 0.487, "median_distance_angstrom": 2.131}}, "Ta": {"O": {"number": 5.717, "median_distance_angstrom": 1.972}}, "Zr": {"O": {"number": 6.3, "median_distance_angstrom": 2.131}}}, "notes_on_the_results": {"remarks": ["1 of the 6 melts showed Bragg peaks at first, and ended amorphous only when cooled again, faster.", "Cell 1 gave no response to a field. Its Born charges missed their sum rule by over 0.1 e an atom, as a stalled run's can, and it is left out.", "Cell 2 gave no response to a field. The electrons didn't reach self-consistency.", "Cell 4 gave no response to a field. Its Born charges missed their sum rule by over 0.1 e an atom, as a stalled run's can, and it is left out.", "HSE06's highest filled and lowest empty levels at Γ, which may be a defect's, lie 3.50, 3.34, 3.77, 3.81 eV apart in the cells. It puts the six levels on each side of the gap 0.74 eV further apart, on average, than r²SCAN does."]}, "run_times": ["melt and quench on the learned potential PET-MAD-S 1.6 (with VASP's single points, to correct its pressure), 6 runs (97 to 103 atoms): 7,046 to 11,569 s each on 4 vCPUs (AMD EPYC).", "r²SCAN+rVV10 relaxation in VASP, 6 runs (97 to 103 atoms): 821 to 4,029 s each on 16 vCPUs (AMD EPYC).", "r²SCAN response to a field in VASP, 3 runs (103 atoms): 2,188 to 5,756 s each on 16 vCPUs (AMD EPYC).", "r²SCAN response to a field in VASP (again, by damped steps, as the Born charges had missed their sum rule), with no result: 6,790 s on 16 vCPUs (AMD EPYC).", "r²SCAN+rVV10 elastic constants in VASP, 6 runs (97 to 103 atoms): 980 to 1,805 s each on 16 vCPUs (AMD EPYC).", "HSE06 levels in VASP, 4 runs (97 to 103 atoms): 373 to 424 s each on 16 vCPUs (AMD EPYC).", "r²SCAN optical spectrum in VASP, 4 runs (97 to 103 atoms): 936 to 1,445 s each on 16 vCPUs (AMD EPYC).", "r²SCAN response to a field in VASP, with no result: 8,979 s on 16 vCPUs (AMD EPYC).", "r²SCAN response to a field in VASP (again, by damped steps, as the Born charges had missed their sum rule), 2 runs (103 atoms): 4,037 to 4,209 s each on 16 vCPUs (AMD EPYC).", "r²SCAN+rVV10 force constants in VASP (103 atoms): 745 s on 16 vCPUs (AMD EPYC)."]}